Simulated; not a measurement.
{"formula": "Rb3PdH5", "space_group": "P4/mbm", "property": "point defect", "of": {"defect": "interstitial H"}, "method": {"name": "r²SCAN supercell at one k-point, searched from several starting structures in PBEsol, corrected for its size, and set against HSE06's band edges", "program": "VASP 6.6.1, with our DFT code for the band edges and the permittivity, and pydefect 0.10.1 for the correction", "known_error": "Hydrogen's levels were 0.07 eV from measured ones on average in eight semiconductors, though in wide gaps it came out deep where a shallow state is also seen; formation energies were 0.5 eV off for Schottky and Frenkel pairs, nearly all in halides, and a like calculation of neutral oxygen vacancies was 0.8 eV off."}, "notes": ["Charges from +1 to −1 were calculated, in a supercell of 54 atoms whose images lie 9.8 Å apart. There, at one mean-value k-point, away from Γ, VASP relaxed 13 defect structures with PBEsol, and then, with r²SCAN, the best at each charge that the defect held. A relaxation stops, often at its first step in the second functional, once it is predicted to gain under 4 meV more in the first or 8 meV in the second, and that gain is counted. One that runs out of steps may have up to 50 meV left. The size correction (after Kumagai and Oba) uses a static permittivity of 7.9 to 8.9 by axis.", "The remaining notes are on the crystal's structure and ground state.", "The gap in r²SCAN is typically 20 to 30% too narrow, by our tests."], "caution": "Some of these results are doubtful; see the notes after them.", "structure": {"cell": {"a": 7.727, "c": 6.024}, "sites": [["Rb", "2a", 0, 0, 0], ["Rb", "4h", 0.1841, 0.6841, 0.5], ["Pd", "2d", 0, 0.5, 0], ["H", "2b", 0, 0, 0.5], ["H", "8k", 0.3922, 0.8922, 0.1911]], "relaxed_in": "r²SCAN", "starting_structure": "a measured one, of the deuterated compound, from the Crystallography Open Database"}, "values": {"host_band_gap_eV": 3.8, "stable_charges": [1, 0, -1], "transition_levels": [{"charges": "+1/0", "above_valence_band_eV": 2.29, "below_conduction_band_eV": 1.51}, {"charges": "0/-1", "above_valence_band_eV": 2.42, "below_conduction_band_eV": 1.38}], "formation_energy_with_fermi_level_at_valence_band_top_eV": {"+1": -0.94, "0": 1.35, "-1": 3.77}, "formation_energy_with_fermi_level_in_mid_gap_eV": 0.96, "growth_for_these_energies": {"chemical_potentials_from_elements_at_0_K_eV": {"H": -0.48}, "in_equilibrium_with": ["solid RbH from the Materials Project", "solid Rb₂PdH₂ (structure by analogy)"]}, "unpaired_electrons": {"+1": 0, "0": 1, "-1": 0}, "capture_of_a_carrier": {"charge_before": -1, "captures": "hole", "zero_phonon_line_eV": 2.42, "relaxation_energy_eV": 0.79, "mean_phonon_energy_meV": 104, "huang_rhys_factor": null, "classical_barrier_to_nonradiative_capture_eV": 0.83, "emission_peak_if_radiative_eV": 1.63, "emission_width_at_300_K_eV": 0.69}}, "ground_state": {"method": "r²SCAN", "program": "our DFT code", "energy_above_hull_meV_per_atom": 0, "magnetic_order": "none"}, "notes_on_the_results": {"notes": ["Aligned by the mean electrostatic potential, HSE06's valence-band top lies 0.47 eV below r²SCAN's, and its conduction-band bottom 0.28 eV above r²SCAN's, whose gap is 3.05 eV with the supercell's settings. Unless it is said below, a deep level stays put while those edges move, so its depth changes by that edge's shift.", "At a charge of −1, it has 1 Pd at 1.82 Å. At a charge of 0, with one unpaired electron and 61% of the atoms' spin on one Pd, it has 1 Pd at 1.64 Å. At a charge of +1, it has 1 H at 0.75 Å.", "By these energies the crystal can't form from H₂ at 1000 K and 1 bar (−0.71 eV for H), so the growth that needs the least of that gas is taken, whether or not it is the best. From H₂ gas at 1000 K and 1 bar, whatever else that would form, H⁺ costs −0.72 eV with the Fermi level at the valence-band top.", "At a charge of −1 the defect can capture a hole from the valence-band top, which frees 2.42 eV. The atoms then move, by 3.8 amu^½ Å in mass-weighted distance, and give 0.79 eV to phonons, so the emission peaks at 1.63 eV. Of that relaxation, 0.39 eV is the correction for the cell's size, mostly for the ions' polarisation beyond it. The motion and its forces are only those within the cell. By the forces that set off that motion, the phonons' mean energy is 104 meV, and so the Huang–Rhys factor is 7.6. That makes the band 0.67 eV wide at half its height in the cold, and 0.69 eV at 300 K. The two states' parabolas cross 0.83 eV up, which is the classical barrier to capture without light. Any error in HSE06's gap passes into these energies. Stiff modes rule the phonons' mean energy, and far softer ones the atoms' motion, so that Huang–Rhys factor can't be trusted. The hole is taken from its band's edge, though by this method it first traps itself in this crystal, by 0.24 eV, which would lower the zero-phonon line by as much. In our tests in GaN, this method's emission peaks were 0.15 to 0.9 eV too low.", "With the Fermi level less than 0.94 eV above the valence-band top, or less than 0.03 eV below the conduction-band bottom, its energy is below zero, so it would form until it had pushed the Fermi level back.", "The charge 0 is stable by only 0.06 eV, which is within this method's error, so it may not be stable at all. Only its likeliest places were calculated, so a lower one may have been missed. Only the nearest neighbours are listed, so longer bonds may be left out. In such a compound of Pd, HSE06's gap may be too wide as well as too narrow, and the levels' depths err with it. The edges' error also passes into the formation energies of charged states, and of those with a shallow or localised carrier."]}, "run_times": {"this_property": ["Our DFT code, r²SCAN single point (18 atoms, 36 k-points): 14 s on 4 vCPUs (Intel Xeon).", "Our DFT code, HSE06 single point with band energies (18 atoms, 3×3×3 k-mesh, bands at 2 k-points): 23 s on 16 vCPUs (AMD EPYC).", "Our DFT code, r²SCAN single point with band energies (18 atoms, 54 k-points, bands at 4 k-points): 17 s on 4 vCPUs (Intel Xeon).", "Our DFT code, r²SCAN DFPT Γ-point phonons, permittivity and Born charges with their ground state (18 atoms, 36 k-points, further k-points of its own for the field's response): 17 s on 16 vCPUs (AMD EPYC).", "pydefect, finite-size charge corrections, 14 runs: 1 to 2 s each on 4 vCPUs (AMD EPYC), summing to 27 s.", "Its runs, timed or not, include those on the perfect crystal, and any on an element, but not those behind its hull of competing phases."]}}